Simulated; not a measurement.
{"formula": "LaFeNi", "space_group": "Imma", "property": "Bader charges", "method": {"name": "r²SCAN, with Bader's analysis of the density", "program": "our DFT code", "known_error": "In our tests on over 100 crystals, our DFT code's and VASP's mean charges of an element differed by 0.01 e in the median, and by about 0.3 e at most, in perchlorates, where our DFT code's match a calculation with all the electrons."}, "notes": ["A Bader charge is not an oxidation state: in a salt it's usually smaller, and in an alloy it also counts how the atoms share the space.", "Our own script averages the atoms' charges, and gives any maximum of the density on a bond between two like atoms of a non-metal or metalloid to those atoms.", "Electrons between the atoms, as in an electride, count as an atom's unless the density has a maximum there.", "The remaining notes are on the crystal's structure and ground state.", "r²SCAN puts the magnetic metals Cr, Fe and Co too low in energy beside many of their compounds, so one that has been made can seem unstable, most of all where that element is among its competing phases.", "r²SCAN can give a metal moments that are too large, or that the real one lacks, and can choose the wrong order."], "caution": "The crystal's structure or ground state is in some doubt; see the notes after the results.", "values": {"mean_charges_e": {"La": 1.06, "Fe": -0.28, "Ni": -0.78}, "mean_basin_volumes_Å3": {"La": 20.4, "Ni": 16.4, "Fe": 15.5}}, "structure": {"cell": {"a": 4.985, "b": 5.536, "c": 7.58}, "sites": [["La", "4e", 0, 0.25, 0.6186], ["Ni", "4a", 0, 0, 0], ["Fe", "4c", 0.25, 0.25, 0.25]], "relaxed_in": "r²SCAN", "starting_structure": "a guess, made by putting other elements into a known structure and scaling its cell"}, "ground_state": {"method": "r²SCAN", "program": "our DFT code", "energy_above_hull_meV_per_atom": 179, "magnetic_order": "antiferromagnetic"}, "notes_on_the_results": {"notes": ["The remaining notes are on the crystal's structure and ground state.", "In its magnetic order, a distortion strains the crystal by up to 0.7% and shifts atoms by up to 0.02 Å, which is averaged out in the structure that is given."]}, "run_times": {"this_property": ["Our DFT code, r²SCAN single point with Bader charges (12 atoms, 500 k-points, spin-polarised): 47 s on 16 vCPUs (AMD EPYC)."]}}